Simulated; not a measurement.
{"formula": "Ag3MoBr2Cl6", "space_group": "C2/m", "property": "electric field gradients and quadrupole couplings", "method": {"name": "r²SCAN+U+rVV10 (U = 2.7 eV on Mo)", "program": "dft", "known_error": "In our tests on 74 crystals, none a known magnet or with a U, 83 quadrupole couplings lay typically 10% from the measured ones, but small ones can be far off, and in four salts with nearly degenerate d orbitals Fe's Mössbauer splittings were mostly 1.6 to 3 times too large."}, "notes": ["The gradients are for atoms at rest. Vzz is the tensor's principal value of largest size. A coupling is the size of eQVzz/h, for the isotope's tabulated quadrupole moment Q (Stone, IAEA, INDC(NDS)-0833, 2021). A site's number counts its element's sites in the structure's order.", "The remaining notes are on the crystal's structure and ground state.", "r²SCAN+U+rVV10 can choose the wrong magnetic order, or give one to a crystal that really has none."], "caution": "Some of these results are doubtful; see the notes after them.", "structure": {"cell": {"a": 13.609, "b": 7.375, "c": 5.767, "beta": 91.54}, "sites": [["Ag", "2a", 0, 0, 0], ["Ag", "4f", 0.25, 0.25, 0.5], ["Mo", "2d", 0, 0.5, 0.5], ["Br", "4i", 0.179, 0, 0.2265], ["Cl", "4i", 0.3571, 0, 0.7447], ["Cl", "8j", 0.0801, 0.2632, 0.7368]], "relaxed_in": "r²SCAN+U+rVV10 (U = 2.7 eV on Mo)", "starting_structure": "a calculated one from the Alexandria database"}, "values": {"sites": {"Ag1": {"Vzz_1e21_V_per_m2": 3.1, "asymmetry": 0.63}, "Ag2": {"Vzz_1e21_V_per_m2": 5.98, "asymmetry": 0.6}, "Mo": {"Vzz_1e21_V_per_m2": -0.87, "asymmetry": 0.94, "isotope": "95Mo", "quadrupole_coupling_size_MHz": 0.463, "highest_NQR_line_MHz": 0.124}, "Br": {"Vzz_1e21_V_per_m2": -34.2, "asymmetry": 0.35, "isotope": "79Br", "quadrupole_coupling_size_MHz": 255, "highest_NQR_line_MHz": 130}, "Cl1": {"Vzz_1e21_V_per_m2": 7.0, "asymmetry": 0.89, "Vzz_axis": "at 24° to its shortest bond (to Mo)", "isotope": "35Cl", "quadrupole_coupling_size_MHz": 13.8, "highest_NQR_line_MHz": 7.78}, "Cl2": {"Vzz_1e21_V_per_m2": -13.4, "asymmetry": 0.2, "isotope": "35Cl", "quadrupole_coupling_size_MHz": 26.4, "highest_NQR_line_MHz": 13.3}}}, "ground_state": {"method": "r²SCAN+U+rVV10", "program": "dft", "energy_above_hull_meV_per_atom": 19, "magnetic_order": "ferrimagnetic"}, "notes_on_the_results": {"notes": ["By Löwdin's projections, Cl1's p orbital along the axis of Vzz holds 1.73 electrons, and the two across it 1.85 each on average; Cl2's p orbital along the axis of Vzz holds 1.95 electrons, and the two across it 1.76 each on average. These counts move charge from anions to cations, so they compare only between sites with like neighbours, and to about 0.03 electron. In our tests an imbalance of under 0.2 electron followed the gradient poorly.", "At Ag1, Ag2, Mo and Br, a coarser mesh of k-points may change the gradient by up to a quarter, or by 0.04 × 10²¹ V/m² where it is small.", "The gradients are those of the magnetic state, whose order, uneven filling of the orbitals or slight distortion can give a site a gradient or an asymmetry that the structure's symmetry forbids. Where it makes a site's atoms differ, the largest is given. Vzz runs from −13.4 to −12.3 at Cl2 and from +5.30 to +5.98 at Ag2. An NQR line leaves out the hyperfine field of that order, which would split it.", "Where the asymmetry is near 1, Vzz's sign and axis say little.", "The remaining notes are on the crystal's structure and ground state.", "In its magnetic order, a distortion strains the crystal by up to 1.2% and shifts atoms by up to 0.09 Å, which is averaged out in the structure that is given.", "The electrons with a U may settle in several states, and this is the lowest that a search found in this cell.", "The crystal comes out as a metal with its U, which suits insulators: a U favours moments, and an order of charges or orbitals that would open a gap can be missed."]}, "run_times": {"this_property": ["r²SCAN+U+rVV10 single point with electric field gradients, 2 runs (12 atoms, spin-polarised): 2.9 min (378 k-points) and 4.3 min (756 k-points) on 16 vCPUs (Intel Xeon).", "r²SCAN+U+rVV10 single point (12 atoms, 420 k-points, spin-polarised): 3.1 min on 16 vCPUs (Intel Xeon).", "Together these used 2.8 vCPU-hours."]}}